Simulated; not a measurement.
{"formula": "ScCoNiP2", "space_group": "I-4m2", "property": "orbital make-up of the electronic states", "method": {"name": "r²SCAN, with Löwdin's projections of the states", "program": "our DFT code", "known_error": "In our tests on 61 crystals, our DFT code and VASP agreed within 0.05 eV on a centre and 1 point on a share nine times in ten, but another choice of orbitals often changes a share by 10 to 60% of itself, and typically moves a centre by 0.1 eV, or by 0.3 for an early metal's d and 0.7 for a metal's p."}, "notes": ["Our DFT code projects the states on free atoms' orbitals, made orthogonal by Löwdin's method, and our own script averages over energy, so counts and shares are approximate.", "A shell's centre is the mean energy of the middle 80% of its filled states, over all its element's atoms, and its marks are the means around their 10% and 90% points. Its count includes its share of the bonds, so a formally empty shell has one too.", "Energies are from the Fermi level, and states are counted down to −12 eV, or −17 for Sc 3d and P 3p. A shell may have gaps between its marks, so its centre is a mean and needn't be a level. Weight in a distant band can pull a mark far out, and the centre too.", "Densities of states are of both spins, and are converged to about 5%, except beside narrow peaks and in dips. Those at the Fermi level are averaged over about 0.1 eV, so beside a steep edge they take in its tail.", "The rest of the states lies in shells that aren't named, such as most elements' outer s, or in no orbital, as between the atoms. Most metals' empty p shells aren't projected on, so their neighbours' counts and shares take in part of that weight.", "The d shell of Sc is wide enough to take in part of the neighbours' states, so its weight in the filled states and at the Fermi level can be too high.", "The remaining notes are on the crystal's structure and ground state.", "r²SCAN puts the magnetic metals Cr, Fe and Co too low in energy beside many of their compounds, so one that has been made can seem unstable, most of all where that element is among its competing phases.", "r²SCAN can give a metal moments that are too large, or that the real one lacks, and can choose the wrong order."], "structure": {"cell": {"a": 3.697, "c": 9.349}, "sites": [["Sc", "2a", 0, 0, 0], ["Co", "2c", 0, 0.5, 0.25], ["Ni", "2d", 0, 0.5, 0.75], ["P", "4e", 0, 0, 0.3819]], "relaxed_in": "r²SCAN", "starting_structure": "a calculated one from the Alexandria database"}, "values": {"filled_shells": {"Sc 3d": {"electrons_per_atom": 2.0, "centre_eV": -3.17, "lower_mark_eV": -8.9, "upper_mark_eV": -0.7}, "Co 3d": {"electrons_per_atom": 8.0, "centre_eV": -2.73, "lower_mark_eV": -5.3, "upper_mark_eV": -1.1}, "Ni 3d": {"electrons_per_atom": 8.9, "centre_eV": -3.22, "lower_mark_eV": -5.4, "upper_mark_eV": -1.6}, "P 3p": {"electrons_per_atom": 3.8, "centre_eV": -5.93, "lower_mark_eV": -8.8, "upper_mark_eV": -2.6}}, "states_at_the_fermi_level_per_eV_per_atom": 0.43, "mean_states_per_eV_per_atom_in_ranges_from_the_fermi_level": {"−1.5 to 0 eV": 0.46, "−0.3 to 0 eV": 0.22, "0 to 0.3 eV": 0.63, "0 to 1.5 eV": 0.5}, "shares_at_the_fermi_level_percent": {"Co 3d": 44, "Ni 3d": 24, "Sc 3d": 15, "P 3p": 10, "the rest": 6}, "states_at_the_fermi_level_per_eV_per_atom_of_its_element": {"Sc 3d": 0.33, "Co 3d": 0.94, "Ni 3d": 0.52, "P 3p": 0.11}}, "ground_state": {"method": "r²SCAN", "program": "our DFT code", "energy_above_hull_meV_per_atom": 35, "magnetic_order": "antiferromagnetic"}, "notes_on_the_results": {"notes": ["Within 1.5 eV of the Fermi level the density of states, per eV and atom and averaged over about 0.1 eV, is highest (0.92) at −1.40 eV. Within 1.5 eV of the Fermi level it is lowest (0.17) at −0.15 eV."]}, "run_times": {"this_property": ["Our DFT code, r²SCAN single point with density of states (10 atoms, 400 k-points, 2,268-point k-mesh for the density of states, spin-polarised): 70 s on 16 vCPUs (AMD EPYC)."]}}